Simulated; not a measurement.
{"formula": "BiMnIn2S6", "space_group": "P-1", "property": "effective masses", "method": {"name": "r²SCAN without spin–orbit coupling or phonons, as the bare bands' conductivity masses, averaged over each edge's carriers at 300 K", "program": "The DFT code and BoltzTraP2 26.3.1", "known_error": "We have no test on magnets, whose masses depend strongly on the functional."}, "notes": ["A carrier's mass is the harmonic mean over directions.", "The distance to the next band is the least at one k-point, among the states within 0.1 eV of the edge.", "Spin–orbit coupling on its heavy atoms can change the masses markedly.", "The moments are held in their order, which a real crystal may have lost at 300 K. Another order, even of nearly the same energy, can halve or double a heavy mass.", "The remaining notes are on the crystal's structure and ground state.", "Without spin–orbit coupling, the gap in r²SCAN of a compound of Pb, Bi or Po can be far wider than the real one, as it is in PbTe and Bi₂Te₃.", "r²SCAN can choose the wrong magnetic order, or give one to a crystal that really has none."], "caution": "Some of these results are doubtful; see the notes after them.", "structure": {"cell": {"a": 6.741, "b": 8.269, "c": 8.802, "alpha": 87.78, "beta": 81.29, "gamma": 83.08}, "sites": [["Bi", "2i", 0.2454, 0.0947, 0.403], ["Mn", "2i", 0.2494, 0.7383, 0.7705], ["In", "2i", 0.2073, 0.5875, 0.2599], ["In", "2i", 0.2909, 0.2312, 0.9151], ["S", "2i", 0.0739, 0.1247, 0.138], ["S", "2i", 0.1347, 0.4699, 0.7799], ["S", "2i", 0.1376, 0.7724, 0.4841], ["S", "2i", 0.3448, 0.0137, 0.7135], ["S", "2i", 0.3679, 0.7333, 0.0347], ["S", "2i", 0.4336, 0.3695, 0.3651]], "relaxed_in": "r²SCAN", "starting_structure": "a calculated one from the Alexandria database"}, "values": {"electron_mass_mₑ": 1.4, "electron_masses_by_direction_mₑ": {"at 7° from b": 0.66, "at 12° from [101]": 2.8, "at 13° from [10−1]": 4.5}, "electron_density_of_states_mass_mₑ": 2.4, "effective_density_of_conduction_states_at_300_K_per_cm3": 9e+19, "distance_to_the_next_conduction_band_of_its_spin_eV": 0.0, "hole_mass_mₑ": 2.3, "hole_masses_by_direction_mₑ": {"at 12° from [11−1]": 1.5, "at 15° from [111]": 2.2, "at 25° from [1−10]": 5.4}, "hole_density_of_states_mass_mₑ": 3.3, "effective_density_of_valence_states_at_300_K_per_cm3": 1.5e+20, "distance_to_the_next_valence_band_of_its_spin_eV": 0.03}, "ground_state": {"method": "r²SCAN", "program": "dft", "energy_above_hull_meV_per_atom": 94, "magnetic_order": "antiferromagnetic"}, "notes_on_the_results": {"notes": ["The gap of these bands, 0.41 eV, is well under HSE06's, 0.74, but HSE06 can overstate the gaps of such compounds, so either may be the nearer.", "The real crystal may be a metal, without these band edges.", "The magnetic cell is twice as large as the crystal's primitive cell. That folds the bands, so the next band can be the same one, brought from another wavevector.", "The remaining notes are on the crystal's structure and ground state.", "The crystal's relaxation began in space group C2/c with 20 atoms in the primitive cell, and didn't keep that symmetry.", "The ground state's band edges weren't searched for again with spin–orbit coupling, so its gap with that may be too wide."]}, "run_times": {"this_property": ["r²SCAN single point with band energies, 9 runs (40 atoms, 112 k-points, spin-polarised): from 69 s (bands at 2 k-points) to 4.9 min (bands at 160 k-points) on 16 vCPUs (AMD EPYC), summing to 30 min.", "BoltzTraP2, band interpolation and Boltzmann transport (40 atoms, 18 bands, 533 irreducible k-points): 24 s on 4 vCPUs (AMD EPYC).", "Together these used 8.0 vCPU-hours."]}}